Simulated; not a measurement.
{"formula": "Ag4Au3In", "space_group": "Immm", "property": "plasma frequency and Fermi velocity", "method": {"name": "r²SCAN", "program": "The DFT code and BoltzTraP2 26.3.1", "known_error": "In our tests on 28 metals, its plasma frequencies missed the measured ones by 13% in the median and were mostly too high, most of all in the magnets Fe and FeSn, at 1.7 and 2.6 times the measured."}, "notes": ["BoltzTraP2 interpolated the bands from 5117 irreducible k-points. The sums over the Fermi surface are at 300 K, without spin–orbit coupling. The plasma frequency is Drude's, unscreened. All electrons are taken to have one mean free path λ, which isn't calculated. Correlations that make electrons heavier are left out."], "caution": "The crystal's structure or ground state is in some doubt; see the notes after the results.", "structure": {"cell": {"a": 4.079, "b": 4.196, "c": 16.691}, "sites": [["Ag", "4i", 0, 0, 0.2487], ["Ag", "4j", 0.5, 0, 0.1283], ["Au", "2a", 0, 0, 0], ["Au", "4j", 0.5, 0, 0.3728], ["In", "2c", 0.5, 0.5, 0]], "relaxed_in": "r²SCAN", "starting_structure": "a calculated one from the Alexandria database"}, "values": {"plasma_frequency_eV": 6.99, "rms_fermi_velocity_1e5_m_per_s": 11.7, "resistivity_times_mean_free_path_1e-16_ohm_m2": 12.2, "lowest_plasma_frequency_eV": 6.14, "highest_plasma_frequency_eV": 7.4, "resistivity_times_mean_free_path_along_best_axis_1e-16_ohm_m2": 10.9, "resistivity_times_mean_free_path_along_worst_axis_1e-16_ohm_m2": 15.6}, "ground_state": {"method": "r²SCAN", "program": "dft", "energy_above_hull_meV_per_atom": 14, "magnetic_order": "none"}, "notes_on_the_results": {"notes": ["The plasma frequency is 7.40 eV along a, 7.37 along b and 6.14 along c, with a root mean square of 6.99. On their own k-mesh, these sums have 0.25 states per eV and atom at the Fermi level.", "The resistivity times λ is 10.9 × 10⁻¹⁶ Ω m² along b, 11.1 along a and 15.6 along c, with a harmonic mean of 12.2.", "The remaining notes are on the crystal's structure and ground state.", "The crystal's relaxation moved far from the starting structure."]}, "run_times": {"this_property": ["r²SCAN single point with band energies (8 atoms, 320 k-points, bands at 98 k-points): 22 s on 4 vCPUs (AMD EPYC).", "r²SCAN single point with band energies, 13 runs (8 atoms, 320 k-points): from 14 s (bands at 282 k-points) to 25 s (bands at 1,023 k-points) on 16 vCPUs, summing to 4.3 min.", "BoltzTraP2, band interpolation and Boltzmann transport, 4 runs (8 atoms, 5 bands): from 11 s (627 irreducible k-points) to 24 s (1,734 irreducible k-points) on 4 vCPUs (Intel Xeon), summing to 59 s.", "BoltzTraP2, band interpolation and Boltzmann transport (8 atoms, 5 bands, 5,117 irreducible k-points): 95 s on 32 vCPUs (AMD EPYC).", "Together these used 2.1 vCPU-hours."]}}